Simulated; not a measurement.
{"material": "amorphous Y₀.₈La₀.₂O₁.₅ on 4H-SiC", "family": "amorphous insulators on GaN and silicon carbide", "design": {"channel": "4H-SiC", "host": "Y", "guest": "La", "share": 0.2, "nitrogen": 0}, "what": "one periodic stack of partly crystallised Y₀.₈La₀.₂O₁.₅ and 4H-SiC(0001), with two interfaces", "formula": "La7Y29C120H24O66Si120", "method": "Quenched from the melt with the learned potential PET-MAD, and partly relaxed in r²SCAN with the channel's inner planes held. The barriers use this stack's line-up, HSE06 edges for the channel, and dielectric-dependent PBE0 edges for the vibrating glass. The channel is two mirrored halves, whose backs are capped with hydrogen and face each other across a gap.", "check_against_measurements": {"summary": "Barriers for holes were compared with 18 photoemission values from three groups, mostly of simple oxides on GaN. A change of insulator within one group's values was 0.63 eV off, against 1.03 eV for predicting no change, but among the metal oxides alone it was hardly better than predicting no change. Barriers for electrons failed the same check (1.6 eV off, no better than no change), and oxynitrides, the interface's own dipole and the other properties are unchecked.", "properties": {"barrier for holes": {"bar": "missed, with an error in a change of 0.63 eV, where 0.5 was allowed and predicting no change gives 1.03", "least_change_taken_as_resolved": "0.65 eV"}}, "failed": {"barrier for electrons": "an error in a change of 1.63 eV, against a bar of 0.50 and 1.60 for predicting no change"}}, "known_limit": "Against 12 measured cases on GaN and SiC, ten of this method's conduction edges were within about 0.8 eV, as often high as low. MgO's was about 3 eV too low, and that of an oxide of Al and Ti 1.5 eV too high. So a change in the barrier for electrons between insulators was no better than predicting none.", "caveats": ["By our own rule, a cell is partly crystallised if its cations' strongest Bragg peak is over half a perfect crystal's. Glassy ones have 0.15 to 0.4 of it, and some lie between.", "The hybrid's gaps of these glasses can miss those of real films by about 2 eV either way. Silica's is 9.9 eV against a measured 8.9 (Afanas'ev and Stesmans, 2000), and MgO's barriers on GaN are 2.3 eV for holes and 0.1 for electrons, against a measured 1.2 and 2.8 (Supardan and colleagues, 2019)."], "caution": "Some of these results are doubtful; see the notes after them.", "quench_ps": 13.8, "partly_crystallised": true, "strongest_bragg_peak_of_the_cations": 0.61, "barriers_ev": {"electrons": -0.054, "holes": 2.339}, "r2scan_gap_at_one_k_point_ev": 2.043, "largest_force_left_ev_angstrom": 0.129, "structure_from_learned_potential": {"lattice_angstrom": [[9.228, 5.328, 0.0], [-9.228, 5.328, 0.0], [0.0, 0.0, 45.328]], "sites_fractional": [["Si", 0.9988, 0.5092, 0.6047], ["Si", 0.1696, 0.8363, 0.6054], ["Si", 0.9985, 0.0056, 0.6051], ["Si", 0.1667, 0.3363, 0.6052], ["Si", 0.337, 0.6648, 0.6049], ["Si", 0.3352, 0.1666, 0.6062], ["Si", 0.4974, 0.4965, 0.6051], ["Si", 0.6668, 0.8347, 0.6028], ["Si", 0.4981, 0.9976, 0.6046], ["Si", 0.668, 0.3406, 0.6047], ["Si", 0.8353, 0.6752, 0.6051], ["Si", 0.8341, 0.1749, 0.6052], ["C", 0.1703, 0.67, 0.5915], ["C", 0.334, 0.0014, 0.5911], ["C", 0.1682, 0.1692, 0.5919], ["C", 0.3332, 0.4991, 0.5906], ["C", 0.4996, 0.8333, 0.5903], ["C", 0.499, 0.3327, 0.5909], ["C", 0.665, 0.6662, 0.5909], ["C", 0.8332, 0.0059, 0.5909], ["C", 0.6655, 0.1695, 0.5918], ["C", 0.833, 0.5062, 0.5905], ["C", 0.0031, 0.8394, 0.5915], ["C", 0.0006, 0.3395, 0.5916], ["Si", 0.1674, 0.6673, 0.5494], ["Si", 0.3332, 0.0003, 0.5493], ["Si", 0.1672, 0.167, 0.5496], ["Si", 0.3332, 0.4997, 0.5491], ["Si", 0.4995, 0.8331, 0.5488], ["Si", 0.4995, 0.3329, 0.5492], ["Si", 0.6662, 0.6659, 0.5491], ["Si", 0.8336, 0.0014, 0.549], ["Si", 0.6664, 0.1671, 0.5494], ["Si", 0.8331, 0.5011, 0.5491], ["Si", 0.0007, 0.8345, 0.5494], ["Si", 0.0001, 0.3344, 0.5494], ["C", 0.1667, 0.5, 0.5353], ["C", 0.3333, 0.8333, 0.5353], ["C", 0.1667, 1.0, 0.5353], ["C", 0.3333, 0.3333, 0.5353], ["C", 0.5, 0.6667, 0.5353], ["C", 0.5, 0.1667, 0.5353], ["C", 0.6667, 0.5, 0.5353], ["C", 0.8333, 0.8333, 0.5353], ["C", 0.6667, 1.0, 0.5353], ["C", 0.8333, 0.3333, 0.5353], ["C", 0.0, 0.6667, 0.5353], ["C", 0.0, 0.1667, 0.5353], ["Si", 0.1667, 0.5, 0.4935], ["Si", 0.3333, 0.8333, 0.4935], ["Si", 0.1667, 1.0, 0.4935], ["Si", 0.3333, 0.3333, 0.4935], ["Si", 0.5, 0.6667, 0.4935], ["Si", 0.5, 0.1667, 0.4935], ["Si", 0.6667, 0.5, 0.4935], ["Si", 0.8333, 0.8333, 0.4935], ["Si", 0.6667, 1.0, 0.4935], ["Si", 0.8333, 0.3333, 0.4935], ["Si", 0.0, 0.6667, 0.4935], ["Si", 0.0, 0.1667, 0.4935], ["C", 0.1667, 0.6667, 0.4796], ["C", 0.3333, 0.0, 0.4796], ["C", 0.1667, 0.1667, 0.4796], ["C", 0.3333, 0.5, 0.4796], ["C", 0.5, 0.8333, 0.4796], ["C", 0.5, 0.3333, 0.4796], ["C", 0.6667, 0.6667, 0.4796], ["C", 0.8333, 0.0, 0.4796], ["C", 0.6667, 0.1667, 0.4796], ["C", 0.8333, 0.5, 0.4796], ["C", 0.0, 0.8333, 0.4796], ["C", 0.0, 0.3333, 0.4796], ["Si", 0.1667, 0.6667, 0.4379], ["Si", 0.3333, 0.0, 0.4379], ["Si", 0.1667, 0.1667, 0.4379], ["Si", 0.3333, 0.5, 0.4379], ["Si", 0.5, 0.8333, 0.4379], ["Si", 0.5, 0.3333, 0.4379], ["Si", 0.6667, 0.6667, 0.4379], ["Si", 0.8333, 0.0, 0.4379], ["Si", 0.6667, 0.1667, 0.4379], ["Si", 0.8333, 0.5, 0.4379], ["Si", 0.0, 0.8333, 0.4379], ["Si", 0.0, 0.3333, 0.4379], ["C", 1.0, 0.5, 0.4242], ["C", 0.1667, 0.8333, 0.4242], ["C", 0.0, 0.0, 0.4242], ["C", 0.1667, 0.3333, 0.4242], ["C", 0.3333, 0.6667, 0.4242], ["C", 0.3333, 0.1667, 0.4242], ["C", 0.5, 0.5, 0.4242], ["C", 0.6667, 0.8333, 0.4242], ["C", 0.5, 1.0, 0.4242], ["C", 0.6667, 0.3333, 0.4242], ["C", 0.8333, 0.6667, 0.4242], ["C", 0.8333, 0.1667, 0.4242], ["Si", 1.0, 0.5, 0.3824], ["Si", 0.1667, 0.8333, 0.3824], ["Si", 0.0, 0.0, 0.3824], ["Si", 0.1667, 0.3333, 0.3824], ["Si", 0.3333, 0.6667, 0.3824], ["Si", 0.3333, 0.1667, 0.3824], ["Si", 0.5, 0.5, 0.3824], ["Si", 0.6667, 0.8333, 0.3824], ["Si", 0.5, 1.0, 0.3824], ["Si", 0.6667, 0.3333, 0.3824], ["Si", 0.8333, 0.6667, 0.3824], ["Si", 0.8333, 0.1667, 0.3824], ["C", 0.1667, 0.6667, 0.3685], ["C", 0.3333, 0.0, 0.3685], ["C", 0.1667, 0.1667, 0.3685], ["C", 0.3333, 0.5, 0.3685], ["C", 0.5, 0.8333, 0.3685], ["C", 0.5, 0.3333, 0.3685], ["C", 0.6667, 0.6667, 0.3685], ["C", 0.8333, 0.0, 0.3685], ["C", 0.6667, 0.1667, 0.3685], ["C", 0.8333, 0.5, 0.3685], ["C", 0.0, 0.8333, 0.3685], ["C", 0.0, 0.3333, 0.3685], ["H", 0.1667, 0.6667, 0.3449], ["H", 0.3333, 0.0, 0.3449], ["H", 0.1667, 0.1667, 0.3449], ["H", 0.3333, 0.5, 0.3449], ["H", 0.5, 0.8333, 0.3449], ["H", 0.5, 0.3333, 0.3449], ["H", 0.6667, 0.6667, 0.3449], ["H", 0.8333, 0.0, 0.3449], ["H", 0.6667, 0.1667, 0.3449], ["H", 0.8333, 0.5, 0.3449], ["H", 0.0, 0.8333, 0.3449], ["H", 0.0, 0.3333, 0.3449], ["Si", 0.9959, 0.5022, 0.9991], ["Si", 0.1641, 0.833, 0.9992], ["Si", 0.0028, 0.0031, 0.9987], ["Si", 0.1677, 0.3346, 0.9997], ["Si", 0.3277, 0.6625, 0.9981], ["Si", 0.3323, 0.1632, 0.9997], ["Si", 0.5004, 0.4992, 0.9989], ["Si", 0.6664, 0.8345, 0.0077], ["Si", 0.4989, 0.0004, 0.0005], ["Si", 0.6643, 0.3331, 0.9999], ["Si", 0.8368, 0.6721, 0.9985], ["Si", 0.8351, 0.1706, 0.9985], ["C", 0.1648, 0.6665, 0.0134], ["C", 0.3322, 0.9976, 0.0141], ["C", 0.1668, 0.1676, 0.0138], ["C", 0.3349, 0.5014, 0.0133], ["C", 0.497, 0.8312, 0.0135], ["C", 0.4988, 0.3329, 0.0139], ["C", 0.6676, 0.6673, 0.0132], ["C", 0.834, 0.0027, 0.0132], ["C", 0.6672, 0.167, 0.0135], ["C", 0.8301, 0.5023, 0.0134], ["C", 0.9997, 0.8355, 0.0136], ["C", 0.9999, 0.3352, 0.0132], ["Si", 0.166, 0.6663, 0.055], ["Si", 0.3328, 0.9997, 0.0555], ["Si", 0.167, 0.1668, 0.0552], ["Si", 0.3331, 0.4998, 0.055], ["Si", 0.4985, 0.8325, 0.0561], ["Si", 0.4993, 0.3329, 0.0553], ["Si", 0.6669, 0.6658, 0.056], ["Si", 0.8343, 0.0014, 0.0559], ["Si", 0.667, 0.1675, 0.0553], ["Si", 0.8331, 0.5007, 0.0551], ["Si", 0.0005, 0.8336, 0.0551], ["Si", 0.0, 0.334, 0.055], ["C", 0.1667, 0.5, 0.0693], ["C", 0.3333, 0.8333, 0.0693], ["C", 0.1667, 1.0, 0.0693], ["C", 0.3333, 0.3333, 0.0693], ["C", 0.5, 0.6667, 0.0693], ["C", 0.5, 0.1667, 0.0693], ["C", 0.6667, 0.5, 0.0693], ["C", 0.8333, 0.8333, 0.0693], ["C", 0.6667, 1.0, 0.0693], ["C", 0.8333, 0.3333, 0.0693], ["C", 0.0, 0.6667, 0.0693], ["C", 0.0, 0.1667, 0.0693], ["Si", 0.1667, 0.5, 0.1111], ["Si", 0.3333, 0.8333, 0.1111], ["Si", 0.1667, 1.0, 0.1111], ["Si", 0.3333, 0.3333, 0.1111], ["Si", 0.5, 0.6667, 0.1111], ["Si", 0.5, 0.1667, 0.1111], ["Si", 0.6667, 0.5, 0.1111], ["Si", 0.8333, 0.8333, 0.1111], ["Si", 0.6667, 1.0, 0.1111], ["Si", 0.8333, 0.3333, 0.1111], ["Si", 0.0, 0.6667, 0.1111], ["Si", 0.0, 0.1667, 0.1111], ["C", 0.1667, 0.6667, 0.125], ["C", 0.3333, 0.0, 0.125], ["C", 0.1667, 0.1667, 0.125], ["C", 0.3333, 0.5, 0.125], ["C", 0.5, 0.8333, 0.125], ["C", 0.5, 0.3333, 0.125], ["C", 0.6667, 0.6667, 0.125], ["C", 0.8333, 0.0, 0.125], ["C", 0.6667, 0.1667, 0.125], ["C", 0.8333, 0.5, 0.125], ["C", 0.0, 0.8333, 0.125], ["C", 0.0, 0.3333, 0.125], ["Si", 0.1667, 0.6667, 0.1667], ["Si", 0.3333, 0.0, 0.1667], ["Si", 0.1667, 0.1667, 0.1667], ["Si", 0.3333, 0.5, 0.1667], ["Si", 0.5, 0.8333, 0.1667], ["Si", 0.5, 0.3333, 0.1667], ["Si", 0.6667, 0.6667, 0.1667], ["Si", 0.8333, 0.0, 0.1667], ["Si", 0.6667, 0.1667, 0.1667], ["Si", 0.8333, 0.5, 0.1667], ["Si", 0.0, 0.8333, 0.1667], ["Si", 0.0, 0.3333, 0.1667], ["C", 1.0, 0.5, 0.1804], ["C", 0.1667, 0.8333, 0.1804], ["C", 0.0, 0.0, 0.1804], ["C", 0.1667, 0.3333, 0.1804], ["C", 0.3333, 0.6667, 0.1804], ["C", 0.3333, 0.1667, 0.1804], ["C", 0.5, 0.5, 0.1804], ["C", 0.6667, 0.8333, 0.1804], ["C", 0.5, 1.0, 0.1804], ["C", 0.6667, 0.3333, 0.1804], ["C", 0.8333, 0.6667, 0.1804], ["C", 0.8333, 0.1667, 0.1804], ["Si", 1.0, 0.5, 0.2222], ["Si", 0.1667, 0.8333, 0.2222], ["Si", 0.0, 0.0, 0.2222], ["Si", 0.1667, 0.3333, 0.2222], ["Si", 0.3333, 0.6667, 0.2222], ["Si", 0.3333, 0.1667, 0.2222], ["Si", 0.5, 0.5, 0.2222], ["Si", 0.6667, 0.8333, 0.2222], ["Si", 0.5, 1.0, 0.2222], ["Si", 0.6667, 0.3333, 0.2222], ["Si", 0.8333, 0.6667, 0.2222], ["Si", 0.8333, 0.1667, 0.2222], ["C", 0.1667, 0.6667, 0.2361], ["C", 0.3333, 0.0, 0.2361], ["C", 0.1667, 0.1667, 0.2361], ["C", 0.3333, 0.5, 0.2361], ["C", 0.5, 0.8333, 0.2361], ["C", 0.5, 0.3333, 0.2361], ["C", 0.6667, 0.6667, 0.2361], ["C", 0.8333, 0.0, 0.2361], ["C", 0.6667, 0.1667, 0.2361], ["C", 0.8333, 0.5, 0.2361], ["C", 0.0, 0.8333, 0.2361], ["C", 0.0, 0.3333, 0.2361], ["H", 0.1667, 0.6667, 0.2597], ["H", 0.3333, 0.0, 0.2597], ["H", 0.1667, 0.1667, 0.2597], ["H", 0.3333, 0.5, 0.2597], ["H", 0.5, 0.8333, 0.2597], ["H", 0.5, 0.3333, 0.2597], ["H", 0.6667, 0.6667, 0.2597], ["H", 0.8333, 0.0, 0.2597], ["H", 0.6667, 0.1667, 0.2597], ["H", 0.8333, 0.5, 0.2597], ["H", 0.0, 0.8333, 0.2597], ["H", 0.0, 0.3333, 0.2597], ["O", 0.7724, 0.5089, 0.7482], ["O", 0.5725, 0.1524, 0.8467], ["O", 0.3518, 0.6598, 0.6411], ["Y", 0.5296, 0.1049, 0.799], ["Y", 0.3239, 0.8371, 0.9332], ["O", 0.0685, 0.9271, 0.7493], ["O", 0.9833, 0.7199, 0.7016], ["O", 0.2064, 0.6455, 0.9032], ["O", 0.53, 0.3935, 0.9056], ["O", 0.6248, 0.959, 0.8015], ["O", 0.6996, 0.501, 0.8459], ["O", 0.8949, 0.9383, 0.8913], ["O", 0.5127, 0.0021, 0.9021], ["Y", 0.3051, 0.2888, 0.7989], ["O", 0.0861, 0.2914, 0.704], ["O", 0.1776, 0.3425, 0.9637], ["O", 0.9905, 0.5251, 0.6405], ["O", 0.569, 0.8812, 0.6932], ["Y", 0.5763, 0.9079, 0.7412], ["Y", 0.0687, 0.9155, 0.6733], ["O", 0.8149, 0.0918, 0.7493], ["Y", 0.023, 0.3878, 0.6702], ["Y", 0.5487, 0.6595, 0.6717], ["O", 0.8379, 0.1887, 0.6422], ["O", 0.3083, 0.917, 0.7102], ["Y", 0.6666, 0.1578, 0.9359], ["O", 0.8068, 0.3453, 0.9059], ["O", 0.3204, 0.6996, 0.7592], ["Y", 0.1134, 0.7239, 0.8714], ["Y", 0.0356, 0.1182, 0.7344], ["Y", 0.74, 0.5008, 0.9298], ["La", 0.566, 0.6898, 0.8004], ["Y", 0.7835, 0.3488, 0.8576], ["Y", 0.7959, 0.0017, 0.6685], ["O", 0.8545, 0.1646, 0.848], ["O", 0.0325, 0.3881, 0.7667], ["O", 0.8907, 0.9377, 0.7027], ["O", 0.6027, 0.7245, 0.854], ["O", 0.5443, 0.4584, 0.7868], ["O", 0.0557, 0.1228, 0.8021], ["O", 0.313, 0.2228, 0.8472], ["Y", 0.2272, 0.4805, 0.7333], ["O", 0.8376, 0.6822, 0.9623], ["O", 0.4991, 0.9915, 0.9647], ["Y", 0.8394, 0.7555, 0.7328], ["O", 0.4896, 0.9839, 0.6409], ["O", 0.3957, 0.5037, 0.703], ["O", 0.189, 0.1035, 0.7004], ["Y", 0.8198, 0.5395, 0.6734], ["O", 0.1782, 0.8382, 0.642], ["La", 0.1612, 0.5769, 0.8039], ["Y", 0.7883, 0.5317, 0.7981], ["O", 0.486, 0.4828, 0.6413], ["O", 0.215, 0.3251, 0.8977], ["O", 0.062, 0.8947, 0.8477], ["Y", 0.5407, 0.4676, 0.7357], ["O", 0.3323, 0.156, 0.9642], ["Y", 0.3212, 0.7955, 0.6715], ["O", 0.1641, 0.3383, 0.6415], ["O", 0.6729, 0.3536, 0.641], ["O", 0.165, 0.596, 0.7008], ["Y", 0.8657, 0.153, 0.7986], ["O", 0.7562, 0.2968, 0.7962], ["O", 0.901, 0.67, 0.8984], ["O", 0.9897, 0.5354, 0.8403], ["O", 0.8368, 0.1707, 0.9626], ["O", 0.1586, 0.8353, 0.9632], ["O", 0.687, 0.608, 0.6983], ["Y", 0.3459, 0.3228, 0.9376], ["O", 0.2051, 0.9246, 0.9035], ["O", 0.5586, 0.1142, 0.7484], ["O", 0.3211, 0.6656, 0.9625], ["La", 0.0549, 0.1281, 0.8648], ["O", 0.2812, 0.299, 0.7504], ["Y", 0.1397, 0.737, 0.736], ["La", 0.5671, 0.1722, 0.6743], ["O", 0.4823, 0.2826, 0.7059], ["O", 0.9834, 0.5037, 0.9635], ["La", 0.443, 0.4596, 0.8663], ["Y", 0.3331, 0.1022, 0.7365], ["Y", 0.0701, 0.9097, 0.7991], ["O", 0.3409, 0.1639, 0.6426], ["O", 0.6693, 0.8334, 0.6389], ["Y", 0.8224, 0.7456, 0.8598], ["O", 0.9855, 0.0108, 0.6415], ["O", 0.0436, 0.6936, 0.783], ["O", 0.5137, 0.4994, 0.9633], ["O", 0.6619, 0.3258, 0.9636], ["La", 0.0783, 0.4299, 0.928], ["Y", 0.8002, 0.3089, 0.7442], ["Y", 0.301, 0.3014, 0.6745], ["O", 0.8208, 0.7556, 0.8057], ["La", 0.6041, 0.9465, 0.8605], ["O", 0.3272, 0.4948, 0.8185], ["Y", 0.0033, 0.8672, 0.9306], ["Y", 0.3583, 0.0574, 0.8684], ["O", 0.6259, 0.7268, 0.7497], ["O", 0.8429, 0.694, 0.641], ["O", 0.8125, 0.3351, 0.6954], ["O", 0.9993, 0.0069, 0.9635], ["O", 0.3183, 0.0837, 0.7877], ["O", 0.3293, 0.8617, 0.8458]]}, "structure_after_r2scan": {"lattice_angstrom": [[9.228, 5.328, 0.0], [-9.228, 5.328, 0.0], [0.0, 0.0, 45.328]], "sites_fractional": [["Si", 0.9987, 0.5065, 0.6046], ["Si", 0.1694, 0.8346, 0.605], ["Si", 0.9977, 0.0041, 0.6048], ["Si", 0.1669, 0.3345, 0.6049], ["Si", 0.3363, 0.6629, 0.6048], ["Si", 0.3351, 0.1652, 0.6057], ["Si", 0.4969, 0.4948, 0.605], ["Si", 0.6657, 0.8317, 0.603], ["Si", 0.4969, 0.9951, 0.6044], ["Si", 0.6669, 0.3379, 0.6042], ["Si", 0.8354, 0.6732, 0.605], ["Si", 0.833, 0.1719, 0.6049], ["C", 0.1695, 0.668, 0.5914], ["C", 0.3336, 0.9998, 0.5908], ["C", 0.1676, 0.1676, 0.5917], ["C", 0.333, 0.4978, 0.5905], ["C", 0.4994, 0.8315, 0.5903], ["C", 0.4989, 0.3317, 0.5906], ["C", 0.6651, 0.6645, 0.5909], ["C", 0.8318, 0.003, 0.5908], ["C", 0.6646, 0.1672, 0.5917], ["C", 0.833, 0.5044, 0.5906], ["C", 0.0028, 0.838, 0.5914], ["C", 0.0002, 0.3372, 0.5915], ["Si", 0.1674, 0.6669, 0.5494], ["Si", 0.3332, 0.0, 0.5492], ["Si", 0.1671, 0.1667, 0.5496], ["Si", 0.3332, 0.4995, 0.5491], ["Si", 0.4995, 0.8327, 0.5489], ["Si", 0.4995, 0.3329, 0.5492], ["Si", 0.6661, 0.6655, 0.5492], ["Si", 0.8331, 0.0008, 0.5491], ["Si", 0.6661, 0.1665, 0.5494], ["Si", 0.8331, 0.5009, 0.5491], ["Si", 0.0008, 0.8343, 0.5494], ["Si", 0.0, 0.3341, 0.5494], ["C", 0.1667, 0.5, 0.5353], ["C", 0.3333, 0.8333, 0.5353], ["C", 0.1667, 1.0, 0.5353], ["C", 0.3333, 0.3333, 0.5353], ["C", 0.5, 0.6667, 0.5353], ["C", 0.5, 0.1667, 0.5353], ["C", 0.6667, 0.5, 0.5353], ["C", 0.8333, 0.8333, 0.5353], ["C", 0.6667, 1.0, 0.5353], ["C", 0.8333, 0.3333, 0.5353], ["C", 0.0, 0.6667, 0.5353], ["C", 0.0, 0.1667, 0.5353], ["Si", 0.1667, 0.5, 0.4935], ["Si", 0.3333, 0.8333, 0.4935], ["Si", 0.1667, 1.0, 0.4935], ["Si", 0.3333, 0.3333, 0.4935], ["Si", 0.5, 0.6667, 0.4935], ["Si", 0.5, 0.1667, 0.4935], ["Si", 0.6667, 0.5, 0.4935], ["Si", 0.8333, 0.8333, 0.4935], ["Si", 0.6667, 1.0, 0.4935], ["Si", 0.8333, 0.3333, 0.4935], ["Si", 0.0, 0.6667, 0.4935], ["Si", 0.0, 0.1667, 0.4935], ["C", 0.1667, 0.6667, 0.4796], ["C", 0.3333, 0.0, 0.4796], ["C", 0.1667, 0.1667, 0.4796], ["C", 0.3333, 0.5, 0.4796], ["C", 0.5, 0.8333, 0.4796], ["C", 0.5, 0.3333, 0.4796], ["C", 0.6667, 0.6667, 0.4796], ["C", 0.8333, 0.0, 0.4796], ["C", 0.6667, 0.1667, 0.4796], ["C", 0.8333, 0.5, 0.4796], ["C", 0.0, 0.8333, 0.4796], ["C", 0.0, 0.3333, 0.4796], ["Si", 0.1667, 0.6667, 0.4379], ["Si", 0.3333, 0.0, 0.4379], ["Si", 0.1667, 0.1667, 0.4379], ["Si", 0.3333, 0.5, 0.4379], ["Si", 0.5, 0.8333, 0.4379], ["Si", 0.5, 0.3333, 0.4379], ["Si", 0.6667, 0.6667, 0.4379], ["Si", 0.8333, 0.0, 0.4379], ["Si", 0.6667, 0.1667, 0.4379], ["Si", 0.8333, 0.5, 0.4379], ["Si", 0.0, 0.8333, 0.4379], ["Si", 0.0, 0.3333, 0.4379], ["C", 1.0, 0.5, 0.4242], ["C", 0.1667, 0.8333, 0.4242], ["C", 0.0, 0.0, 0.4242], ["C", 0.1667, 0.3333, 0.4242], ["C", 0.3333, 0.6667, 0.4242], ["C", 0.3333, 0.1667, 0.4242], ["C", 0.5, 0.5, 0.4242], ["C", 0.6667, 0.8333, 0.4242], ["C", 0.5, 1.0, 0.4242], ["C", 0.6667, 0.3333, 0.4242], ["C", 0.8333, 0.6667, 0.4242], ["C", 0.8333, 0.1667, 0.4242], ["Si", 1.0, 0.5, 0.3824], ["Si", 0.1667, 0.8333, 0.3824], ["Si", 0.0, 0.0, 0.3824], ["Si", 0.1667, 0.3333, 0.3824], ["Si", 0.3333, 0.6667, 0.3824], ["Si", 0.3333, 0.1667, 0.3824], ["Si", 0.5, 0.5, 0.3824], ["Si", 0.6667, 0.8333, 0.3824], ["Si", 0.5, 1.0, 0.3824], ["Si", 0.6667, 0.3333, 0.3824], ["Si", 0.8333, 0.6667, 0.3824], ["Si", 0.8333, 0.1667, 0.3824], ["C", 0.1667, 0.6667, 0.3685], ["C", 0.3333, 0.0, 0.3685], ["C", 0.1667, 0.1667, 0.3685], ["C", 0.3333, 0.5, 0.3685], ["C", 0.5, 0.8333, 0.3685], ["C", 0.5, 0.3333, 0.3685], ["C", 0.6667, 0.6667, 0.3685], ["C", 0.8333, 0.0, 0.3685], ["C", 0.6667, 0.1667, 0.3685], ["C", 0.8333, 0.5, 0.3685], ["C", 0.0, 0.8333, 0.3685], ["C", 0.0, 0.3333, 0.3685], ["H", 0.1667, 0.6667, 0.3449], ["H", 0.3333, 0.0, 0.3449], ["H", 0.1667, 0.1667, 0.3449], ["H", 0.3333, 0.5, 0.3449], ["H", 0.5, 0.8333, 0.3449], ["H", 0.5, 0.3333, 0.3449], ["H", 0.6667, 0.6667, 0.3449], ["H", 0.8333, 0.0, 0.3449], ["H", 0.6667, 0.1667, 0.3449], ["H", 0.8333, 0.5, 0.3449], ["H", 0.0, 0.8333, 0.3449], ["H", 0.0, 0.3333, 0.3449], ["Si", 0.9973, 0.5005, 0.9989], ["Si", 0.1679, 0.8309, 1.0], ["Si", 0.0023, 0.0007, 0.9986], ["Si", 0.1681, 0.3331, 0.9998], ["Si", 0.3309, 0.6611, 0.9987], ["Si", 0.3321, 0.162, 0.9996], ["Si", 0.501, 0.4975, 0.999], ["Si", 0.6665, 0.8329, 0.0074], ["Si", 0.4986, 0.9982, 0.0006], ["Si", 0.6641, 0.3305, 0.9998], ["Si", 0.8369, 0.669, 0.9992], ["Si", 0.835, 0.1688, 0.9984], ["C", 0.1663, 0.6643, 0.0136], ["C", 0.333, 0.9973, 0.0142], ["C", 0.1663, 0.1657, 0.0136], ["C", 0.3355, 0.4991, 0.0135], ["C", 0.4981, 0.8304, 0.0139], ["C", 0.499, 0.331, 0.0138], ["C", 0.6679, 0.666, 0.0133], ["C", 0.8345, 0.0012, 0.013], ["C", 0.6673, 0.1652, 0.0135], ["C", 0.8308, 0.4997, 0.0133], ["C", 0.0015, 0.8339, 0.0134], ["C", 0.0003, 0.3336, 0.013], ["Si", 0.1662, 0.6656, 0.055], ["Si", 0.3331, 0.9999, 0.0555], ["Si", 0.1669, 0.1663, 0.0551], ["Si", 0.3332, 0.4993, 0.055], ["Si", 0.4988, 0.8325, 0.0562], ["Si", 0.4992, 0.3325, 0.0552], ["Si", 0.6667, 0.6657, 0.056], ["Si", 0.8342, 0.001, 0.0559], ["Si", 0.6669, 0.167, 0.0552], ["Si", 0.8332, 0.5001, 0.055], ["Si", 0.0008, 0.8334, 0.0551], ["Si", 0.9999, 0.3337, 0.0549], ["C", 0.1667, 0.5, 0.0693], ["C", 0.3333, 0.8333, 0.0693], ["C", 0.1667, 1.0, 0.0693], ["C", 0.3333, 0.3333, 0.0693], ["C", 0.5, 0.6667, 0.0693], ["C", 0.5, 0.1667, 0.0693], ["C", 0.6667, 0.5, 0.0693], ["C", 0.8333, 0.8333, 0.0693], ["C", 0.6667, 1.0, 0.0693], ["C", 0.8333, 0.3333, 0.0693], ["C", 0.0, 0.6667, 0.0693], ["C", 0.0, 0.1667, 0.0693], ["Si", 0.1667, 0.5, 0.1111], ["Si", 0.3333, 0.8333, 0.1111], ["Si", 0.1667, 1.0, 0.1111], ["Si", 0.3333, 0.3333, 0.1111], ["Si", 0.5, 0.6667, 0.1111], ["Si", 0.5, 0.1667, 0.1111], ["Si", 0.6667, 0.5, 0.1111], ["Si", 0.8333, 0.8333, 0.1111], ["Si", 0.6667, 1.0, 0.1111], ["Si", 0.8333, 0.3333, 0.1111], ["Si", 0.0, 0.6667, 0.1111], ["Si", 0.0, 0.1667, 0.1111], ["C", 0.1667, 0.6667, 0.125], ["C", 0.3333, 0.0, 0.125], ["C", 0.1667, 0.1667, 0.125], ["C", 0.3333, 0.5, 0.125], ["C", 0.5, 0.8333, 0.125], ["C", 0.5, 0.3333, 0.125], ["C", 0.6667, 0.6667, 0.125], ["C", 0.8333, 0.0, 0.125], ["C", 0.6667, 0.1667, 0.125], ["C", 0.8333, 0.5, 0.125], ["C", 0.0, 0.8333, 0.125], ["C", 0.0, 0.3333, 0.125], ["Si", 0.1667, 0.6667, 0.1667], ["Si", 0.3333, 0.0, 0.1667], ["Si", 0.1667, 0.1667, 0.1667], ["Si", 0.3333, 0.5, 0.1667], ["Si", 0.5, 0.8333, 0.1667], ["Si", 0.5, 0.3333, 0.1667], ["Si", 0.6667, 0.6667, 0.1667], ["Si", 0.8333, 0.0, 0.1667], ["Si", 0.6667, 0.1667, 0.1667], ["Si", 0.8333, 0.5, 0.1667], ["Si", 0.0, 0.8333, 0.1667], ["Si", 0.0, 0.3333, 0.1667], ["C", 1.0, 0.5, 0.1804], ["C", 0.1667, 0.8333, 0.1804], ["C", 0.0, 0.0, 0.1804], ["C", 0.1667, 0.3333, 0.1804], ["C", 0.3333, 0.6667, 0.1804], ["C", 0.3333, 0.1667, 0.1804], ["C", 0.5, 0.5, 0.1804], ["C", 0.6667, 0.8333, 0.1804], ["C", 0.5, 1.0, 0.1804], ["C", 0.6667, 0.3333, 0.1804], ["C", 0.8333, 0.6667, 0.1804], ["C", 0.8333, 0.1667, 0.1804], ["Si", 1.0, 0.5, 0.2222], ["Si", 0.1667, 0.8333, 0.2222], ["Si", 0.0, 0.0, 0.2222], ["Si", 0.1667, 0.3333, 0.2222], ["Si", 0.3333, 0.6667, 0.2222], ["Si", 0.3333, 0.1667, 0.2222], ["Si", 0.5, 0.5, 0.2222], ["Si", 0.6667, 0.8333, 0.2222], ["Si", 0.5, 1.0, 0.2222], ["Si", 0.6667, 0.3333, 0.2222], ["Si", 0.8333, 0.6667, 0.2222], ["Si", 0.8333, 0.1667, 0.2222], ["C", 0.1667, 0.6667, 0.2361], ["C", 0.3333, 0.0, 0.2361], ["C", 0.1667, 0.1667, 0.2361], ["C", 0.3333, 0.5, 0.2361], ["C", 0.5, 0.8333, 0.2361], ["C", 0.5, 0.3333, 0.2361], ["C", 0.6667, 0.6667, 0.2361], ["C", 0.8333, 0.0, 0.2361], ["C", 0.6667, 0.1667, 0.2361], ["C", 0.8333, 0.5, 0.2361], ["C", 0.0, 0.8333, 0.2361], ["C", 0.0, 0.3333, 0.2361], ["H", 0.1667, 0.6667, 0.2597], ["H", 0.3333, 0.0, 0.2597], ["H", 0.1667, 0.1667, 0.2597], ["H", 0.3333, 0.5, 0.2597], ["H", 0.5, 0.8333, 0.2597], ["H", 0.5, 0.3333, 0.2597], ["H", 0.6667, 0.6667, 0.2597], ["H", 0.8333, 0.0, 0.2597], ["H", 0.6667, 0.1667, 0.2597], ["H", 0.8333, 0.5, 0.2597], ["H", 0.0, 0.8333, 0.2597], ["H", 0.0, 0.3333, 0.2597], ["O", 0.769, 0.4995, 0.7479], ["O", 0.5528, 0.1217, 0.8465], ["O", 0.3492, 0.6562, 0.641], ["Y", 0.5284, 0.0903, 0.7979], ["Y", 0.3308, 0.8194, 0.9325], ["O", 0.0616, 0.9162, 0.7495], ["O", 0.9811, 0.7088, 0.7011], ["O", 0.1868, 0.6211, 0.9045], ["O", 0.5305, 0.3967, 0.9061], ["O", 0.6234, 0.9464, 0.7991], ["O", 0.6848, 0.4845, 0.8452], ["O", 0.8425, 0.9382, 0.8792], ["O", 0.5255, 0.9711, 0.9035], ["Y", 0.3007, 0.2763, 0.7979], ["O", 0.0848, 0.2774, 0.7026], ["O", 0.1763, 0.3386, 0.9637], ["O", 0.9911, 0.5199, 0.6406], ["O", 0.5645, 0.8725, 0.6927], ["Y", 0.572, 0.8981, 0.7407], ["Y", 0.0533, 0.8993, 0.6715], ["O", 0.8088, 0.0797, 0.7472], ["Y", 0.0221, 0.3803, 0.6698], ["Y", 0.5425, 0.6515, 0.6721], ["O", 0.835, 0.1828, 0.6418], ["O", 0.3096, 0.9004, 0.7123], ["Y", 0.6597, 0.1477, 0.9358], ["O", 0.8005, 0.3371, 0.9051], ["O", 0.3114, 0.6817, 0.7602], ["Y", 0.0878, 0.6948, 0.8741], ["Y", 0.029, 0.1026, 0.7328], ["Y", 0.7344, 0.4963, 0.9306], ["La", 0.5596, 0.6774, 0.7993], ["Y", 0.766, 0.3293, 0.8564], ["Y", 0.7903, 0.9962, 0.6683], ["O", 0.8604, 0.1771, 0.8449], ["O", 0.0181, 0.3664, 0.7657], ["O", 0.8826, 0.9221, 0.7015], ["O", 0.59, 0.7053, 0.8519], ["O", 0.5371, 0.4447, 0.7856], ["O", 0.0513, 0.1109, 0.8024], ["O", 0.3062, 0.2069, 0.8458], ["Y", 0.2179, 0.4639, 0.7343], ["O", 0.84, 0.6773, 0.9629], ["O", 0.4956, 0.9868, 0.9648], ["Y", 0.8346, 0.7419, 0.7322], ["O", 0.487, 0.9782, 0.6408], ["O", 0.389, 0.4925, 0.7034], ["O", 0.1825, 0.0841, 0.6993], ["Y", 0.817, 0.5303, 0.6726], ["O", 0.1771, 0.835, 0.6417], ["La", 0.1721, 0.5935, 0.8075], ["Y", 0.787, 0.52, 0.7979], ["O", 0.4858, 0.4806, 0.6411], ["O", 0.2056, 0.3098, 0.8973], ["O", 0.0601, 0.8953, 0.849], ["Y", 0.5353, 0.4556, 0.735], ["O", 0.3292, 0.1546, 0.9639], ["Y", 0.3147, 0.7878, 0.6713], ["O", 0.1646, 0.3352, 0.6412], ["O", 0.6711, 0.3487, 0.6405], ["O", 0.1599, 0.5815, 0.7012], ["Y", 0.871, 0.1548, 0.7958], ["O", 0.7452, 0.2848, 0.7956], ["O", 0.8921, 0.6767, 0.8996], ["O", 0.9683, 0.5249, 0.8394], ["O", 0.8357, 0.1695, 0.9622], ["O", 0.1687, 0.8293, 0.9637], ["O", 0.6818, 0.5947, 0.6978], ["Y", 0.3445, 0.3222, 0.9374], ["O", 0.208, 0.9048, 0.9027], ["O", 0.5552, 0.1055, 0.7476], ["O", 0.3331, 0.6647, 0.9632], ["La", 0.0509, 0.1292, 0.8615], ["O", 0.2723, 0.2807, 0.7497], ["Y", 0.1334, 0.7198, 0.7361], ["La", 0.5629, 0.1664, 0.6733], ["O", 0.4735, 0.2689, 0.7057], ["O", 0.9864, 0.5016, 0.9632], ["La", 0.4437, 0.4443, 0.8647], ["Y", 0.3252, 0.0867, 0.7362], ["Y", 0.0658, 0.8965, 0.7993], ["O", 0.3418, 0.1617, 0.642], ["O", 0.6668, 0.8266, 0.6391], ["Y", 0.8139, 0.737, 0.8582], ["O", 0.983, 0.0094, 0.6411], ["O", 0.0366, 0.6814, 0.7823], ["O", 0.5155, 0.497, 0.9633], ["O", 0.6608, 0.321, 0.9635], ["La", 0.0576, 0.4021, 0.9282], ["Y", 0.7924, 0.2972, 0.7431], ["Y", 0.2938, 0.2888, 0.6746], ["O", 0.8179, 0.7433, 0.8061], ["La", 0.6357, 0.9437, 0.8624], ["O", 0.3175, 0.4788, 0.8172], ["Y", 0.021, 0.8547, 0.935], ["Y", 0.3248, 0.0176, 0.8619], ["O", 0.6222, 0.7152, 0.7487], ["O", 0.846, 0.6913, 0.641], ["O", 0.8085, 0.3248, 0.6946], ["O", 0.9968, 0.9988, 0.963], ["O", 0.3129, 0.0664, 0.788], ["O", 0.272, 0.8083, 0.8404]]}, "definitions": "The barrier for holes is the channel's valence edge less the insulator's, and that for electrons is the insulator's conduction edge less the channel's. By our own rule, the glass's valence edge passes over one filled level for every 20 anions, which in oxides usually puts it 0.2 to 0.7 eV under the highest, and with nitrogen can put it further. Its conduction edge passes over up to as many empty levels that are spread over fewer than ten atoms.", "notes_on_the_results": {"caveats": ["Half or more of this design's stacks partly crystallised, so its mean barriers aren't those of a wholly amorphous insulator."]}, "run_times": ["r²SCAN and HSE06 on the channel's crystal (8 atoms): 8 s on 16 vCPUs (Intel Xeon).", "melt, quench and vibrations of the glass with PET-MAD, 6 runs (100 atoms): 1,432 to 2,539 s each on 4 vCPUs (AMD EPYC).", "r²SCAN relaxation of the glass in the DFT code, 6 runs (100 atoms): 116 to 353 s each on 16 vCPUs (AMD EPYC, Intel Xeon).", "levels of the glass in the DFT code, once with HSE06 and twice with dielectric-dependent PBE0, 6 runs (100 atoms): 245 to 661 s each on 16 vCPUs (AMD EPYC, Intel Xeon).", "melt and quench of the insulator on the channel with PET-MAD, 10 runs (270 atoms): 729 to 1,856 s each on 16 vCPUs (AMD EPYC, Intel Xeon).", "r²SCAN relaxation of the stack in the DFT code, 10 runs (366 atoms): 270 to 1,092 s each on 16 vCPUs (Intel Xeon)."]}